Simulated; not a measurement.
{"formula": "Ba2CuSi2O7", "space_group": "C2/c", "property": "lattice thermal conductivity", "of": {"temperature_K": 300}, "method": {"name": "harmonic phonons by finite displacements in r²SCAN", "program": "Our DFT code for the forces and phonopy 4.13 for the interpolation, with our own scripts for the force constants and sums", "known_error": "In our tests of r²SCAN, 11 of 136 crystals with a measured structure had an imaginary mode, and in 7 crystals whose lowest mode was at 20i to 73i cm⁻¹, VASP's lay within 9 cm⁻¹ of it."}, "notes": ["Wavevectors q are in the reciprocal axes of the conventional cell. After ≡ comes the shortest equivalent one.", "The remaining notes are on the crystal's structure and ground state.", "A real form can lie above another if it is made at high pressure or temperature. DFT can also misrank two forms, as r²SCAN puts rutile above anatase, and hcp Co above bcc.", "r²SCAN can choose the wrong magnetic order, or give one to a crystal that really has none."], "caution": "Some of these results are doubtful; see the notes after them.", "values": {"conductivity_W_per_m_K": null}, "structure": {"cell": {"a": 8.64, "b": 10.428, "c": 8.48, "beta": 109.4}, "sites": [["Ba", "8f", 0.23, 0.0433, 0.4692], ["Cu", "4e", 0, 0.7419, 0.25], ["Si", "8f", 0.1155, 0.2679, 0.1421], ["O", "4e", 0, 0.3258, 0.25], ["O", "8f", 0.0494, 0.3432, 0.9648], ["O", "8f", 0.1006, 0.1147, 0.1317], ["O", "8f", 0.2026, 0.1807, 0.7486]], "relaxed_in": "r²SCAN", "starting_structure": "a calculated one from the Materials Project"}, "ground_state": {"method": "r²SCAN", "program": "our DFT code", "energy_above_hull_meV_per_atom": 34, "magnetic_order": "antiferromagnetic"}, "notes_on_the_results": {"notes": ["No conductivity was calculated, since the Boltzmann equation needs every phonon to be real.", "There are imaginary modes at 3 of the 6 wavevectors that were calculated. The lowest calculated mode is 40i cm⁻¹ at the zone-boundary point q = (1, 0, 0) ≡ (0, 1, 0). It has 67% of its kinetic energy on O and 23% on Cu. O moves furthest. So the crystal would distort at 0 K, unless zero-point motion prevents it. Heat can make such a structure stable, which harmonic phonons can't show.", "The remaining notes are on the crystal's structure and ground state.", "Another structure of this formula, a measured one (COD 9014399) in space group P-42_1m, lies 10 meV per atom below the crystal.", "Without a U, the gap in r²SCAN of a compound with moments on an open d shell can be several times too narrow."]}, "run_times": {"this_property": ["Our DFT code, r²SCAN single point, 170 runs (spin-polarised): from 23 s (24 atoms, 96 k-points) to 3.3 min (48 atoms, 48 k-points) on 16 vCPUs (AMD EPYC), summing to 4.4 h.", "Our DFT code, PBEsol+U single point, 4 runs (24 atoms, spin-polarised): from 13 s (18 k-points, light settings) to 40 s (30 k-points) on 4 vCPUs (AMD EPYC), summing to 1.7 min.", "Our DFT code, PBEsol+U single point (24 atoms, 120 k-points, spin-polarised): 28 s on 16 vCPUs (AMD EPYC).", "Our DFT code, PBEsol+U search for the lowest filling of the orbitals, 2 runs (24 atoms, 8 k-points, spin-polarised, light settings): 21 to 45 s each on 4 vCPUs (AMD EPYC).", "Our DFT code, PBEsol+U relaxation (24 atoms, 30 k-points, spin-polarised, 6 steps): 27 s on 16 vCPUs (AMD EPYC).", "Our DFT code, PBEsol+U single point with band energies, 2 runs (24 atoms, 120 k-points, spin-polarised): 39 s (bands at 27 k-points) and 61 s (bands at 72 k-points) on 16 vCPUs (AMD EPYC).", "Our DFT code, PBEsol+U DFPT permittivity and Born charges with their ground state (24 atoms, 45 k-points, 96-point k-mesh for the field's response in a reduced basis, spin-polarised): 6.3 min on 16 vCPUs (AMD EPYC).", "phonopy, phonon spectrum and thermal properties from given force constants (24 atoms): 9 s on 4 vCPUs (AMD EPYC).", "phonopy, phonon density of states from given force constants (24 atoms): 4 s on 4 vCPUs (AMD EPYC).", "Together these used 73 vCPU-hours."]}}